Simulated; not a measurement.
{"formula": "Zn3BeS4", "space_group": "I-42m", "property": "point defect", "of": {"defect": "N on S's site"}, "method": {"name": "r²SCAN supercell at one k-point, searched from several starting structures in PBEsol, corrected for its size, and set against HSE06's band edges", "program": "VASP 6.6.1, with our DFT code for the band edges and the permittivity, and pydefect 0.10.1 for the correction", "known_error": "Twenty-four acceptors' levels were 0.26 eV from measured ones on average, and mostly too deep; formation energies were 0.5 eV off for Schottky and Frenkel pairs, nearly all in halides, and a like calculation of neutral oxygen vacancies was 0.8 eV off."}, "notes": ["Charges from +3 to −1 were calculated, in a supercell of 48 atoms whose images lie 9.8 Å apart. There, at one mean-value k-point, away from Γ, VASP relaxed 13 defect structures with PBEsol, and then, with r²SCAN, the best at each charge that the defect held. A relaxation stops, often at its first step in the second functional, once it is predicted to gain under 4 meV more in the first or 8 meV in the second, and that gain is counted. One that runs out of steps may have up to 50 meV left. The size correction (after Kumagai and Oba) uses a static permittivity of 8.2 to 8.3 by axis.", "The remaining notes are on the crystal's structure and ground state.", "The gap in r²SCAN is typically 20 to 30% too narrow, by our tests."], "caution": "Some of these results are doubtful; see the notes after them.", "values": {"host_band_gap_eV": 4.0, "stable_charges": [1, -1], "further_charges_may_be_stable": true, "transition_levels": [{"charges": "+1/-1", "above_valence_band_eV": 0.51, "below_conduction_band_eV": 3.49}], "formation_energy_with_fermi_level_at_valence_band_top_eV": {"+1": 2.75, "-1": 3.76}, "formation_energy_with_fermi_level_in_mid_gap_eV": 1.76, "growth_for_these_energies": {"favours_the_defect": "most", "chemical_potentials_from_elements_at_0_K_eV": {"N": -1.03, "S": -1.1}, "in_equilibrium_with": ["the phases into which the crystal would decompose, in its place", "N₂ gas at 1000 K and 1 bar", "solid ZnS from the Materials Project", "solid Be₃N₂ from the Materials Project"]}}, "structure": {"cell": {"a": 5.262, "c": 10.485}, "sites": [["Zn", "2a", 0, 0, 0], ["Zn", "4d", 0, 0.5, 0.25], ["Be", "2b", 0, 0, 0.5], ["S", "8i", 0.2329, 0.2329, 0.382]], "relaxed_in": "r²SCAN", "starting_structure": "a calculated one from the Alexandria database"}, "ground_state": {"method": "r²SCAN", "program": "our DFT code", "energy_above_hull_meV_per_atom": 12, "magnetic_order": "none"}, "notes_on_the_results": {"notes": ["Aligned by the mean electrostatic potential, HSE06's valence-band top lies 0.46 eV below r²SCAN's, and its conduction-band bottom 0.16 eV above r²SCAN's, whose gap is 3.38 eV with the supercell's settings. Unless it is said below, a deep level stays put while those edges move, so its depth changes by that edge's shift.", "The level (+1/−1) takes more than one electron at once, but there the charge 0 lies 0.10 eV higher with its hole self-trapped (and its self-interaction taken out), so near that a negative U isn't shown.", "At a charge of −1, it has 1 Be at 1.65 Å and 3 Zn at 1.98 Å, where S had 1 Be at 2.13 Å and 3 Zn at 2.33 Å. At a charge of +1, it has 1 Be at 1.68 Å, 1 S at 1.81 Å and 2 Zn at 2.05 Å, where S had 1 Be at 2.13 Å and 3 Zn at 2.33 Å (of which 1 Zn is now 3.84 Å away), and lies 1.0 Å off the site, and one S atom has moved 0.8 Å towards the defect's site.", "These energies put the crystal 12 meV per atom above its competing phases of other formulas, which is within the functional's error, so it is taken as level with them, which narrows the chemical potentials' range or fixes them.", "The following capture's numbers are only for information, and aren't settled, since one of its two states is never stable. At a charge of 0 the defect can capture an electron from the conduction-band bottom, which frees 3.59 eV. The atoms then move, by 2.3 amu^½ Å in mass-weighted distance, and give 0.66 eV to phonons, so the emission peaks at 2.93 eV. Of that relaxation, 0.16 eV is the correction for the cell's size, mostly for the ions' polarisation beyond it. The motion and its forces are only those within the cell. By the forces that set off that motion, the phonons' mean energy is 48 meV, and so the Huang–Rhys factor is 14. That makes the band 0.42 eV wide at half its height in the cold, and 0.49 eV at 300 K. The two states' parabolas cross 3.2 eV up, which is the classical barrier to capture without light. Any error in HSE06's gap passes into these energies. This capture is at the level (0/−1), 0.41 eV above the valence-band top and 3.59 eV below the conduction-band bottom. That isn't among the levels above, since the state at a charge of 0 misses being stable by 0.10 eV where it comes nearest. In that state the hole traps itself. 36% of its orbital is on one N, with 16% in all on two S and 15% in all on two Zn nearby. The N's bond to Be, of 1.65 Å, lengthens by 0.09 Å, and its 3 bonds to Zn, of 1.98 Å, lengthen by between 0.01 and 0.14 Å.", "With the Fermi level at the valence-band top, the formation energy is 3.35 eV at a charge of 0. By these runs that charge is never stable.", "N₂ is taken as no richer than at 1000 K and 1 bar, and all else is at 0 K. With the Fermi level less than 0.24 eV below the conduction-band bottom its energy is below zero, so it would form until it had pushed the Fermi level back.", "Only the nearest neighbours are listed, so longer bonds may be left out. HSE06 often makes so wide a gap too narrow, by a few tenths of an eV or, in the widest, by over 2 eV, so levels may lie further from one edge or both than is given, and one just inside the true gap may be missed. The edges' error also passes into the formation energies of charged states, and of those with a shallow or localised carrier."]}, "run_times": {"this_property": ["Our DFT code, r²SCAN single point (8 atoms, 75 k-points): 5 s on 4 vCPUs (AMD EPYC).", "Our DFT code, HSE06 single point with band energies (8 atoms, 32 k-points, bands at 1 k-point): 16 s on 16 vCPUs (AMD EPYC).", "Our DFT code, r²SCAN single point with band energies (8 atoms, 147 k-points, bands at 4 k-points): 6 s on 4 vCPUs (AMD EPYC).", "Our DFT code, r²SCAN DFPT Γ-point phonons, permittivity and Born charges with their ground state (8 atoms, 75 k-points, further k-points of its own for the field's response): 39 s on 4 vCPUs (AMD EPYC).", "pydefect, finite-size charge corrections, 16 runs: 1 to 3 s each on 4 vCPUs (AMD EPYC), summing to 39 s.", "Its runs, timed or not, include those on the perfect crystal, and any on an element, but not those behind its hull of competing phases."]}}